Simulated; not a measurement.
{"material": "amorphous Fe₇₄Al₁₃B₁₃", "nominal_atomic_percent": {"Al": 13.0, "B": 13.0, "Fe": 74.0}, "how_its_cells_were_made": "The learned potential PET-OMat-S 1.0 cooled 4 melts of about 100 atoms (starting temperature 2400 to 2700 K) at 65 to 73 K/ps, with its pressure corrected to DFT's, to 45% of their starting temperature, and then to 300 K in a few ps. VASP, in r²SCAN at one k-point, with collinear spin from a ferromagnetic start, then relaxed each glass's atoms and volume at 0 K. So fast a quench leaves more disorder than a real glass has, and the composition may really crystallise or unmix.", "cell": "Number 3 of 4. One cell's values scatter about the glass's.", "atoms_in_the_cell": {"Al": 13, "B": 13, "Fe": 74}, "structure": {"method": "A learned potential's quench, relaxed in r²SCAN by VASP.", "cubic_cell_side_angstrom": 10.443, "positions_angstrom": {"Al": [[1.23, 0.42, 10.38], [2.2, 6.64, 0.72], [8.37, 10.13, 2.91], [4.39, 8.62, 5.62], [6.93, 6.21, 4.88], [3.64, 4.36, 4.39], [9.73, 4.74, 8.37], [7.71, 3.11, 9.5], [7.84, 1.14, 5.08], [4.12, 0.25, 1.05], [1.59, 3.26, 6.33], [3.34, 5.13, 7.55], [3.37, 0.94, 4.64]], "B": [[5.31, 5.41, 8.53], [8.57, 3.65, 6.76], [1.53, 9.67, 7.55], [8.56, 2.16, 0.98], [1.62, 4.51, 0.11], [3.33, 2.83, 8.91], [5.81, 7.17, 0.64], [0.62, 5.65, 2.72], [8.23, 0.98, 8.08], [9.94, 7.3, 10.33], [7.06, 8.13, 7.54], [4.61, 3.97, 1.43], [5.3, 0.86, 7.49]], "Fe": [[6.42, 2.51, 1.63], [1.79, 9.0, 1.33], [3.95, 0.89, 9.01], [6.9, 2.31, 7.02], [7.33, 0.35, 0.86], [4.42, 5.96, 1.7], [5.53, 2.5, 4.51], [1.68, 1.43, 8.27], [7.9, 7.93, 0.66], [9.23, 5.51, 5.95], [5.24, 9.15, 7.93], [4.22, 6.96, 9.52], [2.43, 4.47, 2.08], [7.26, 5.04, 7.64], [3.6, 4.66, 10.08], [3.71, 9.23, 3.33], [0.35, 7.94, 6.83], [1.14, 0.81, 5.94], [9.74, 9.38, 0.79], [1.03, 5.66, 6.76], [2.03, 0.62, 2.55], [0.5, 8.74, 9.15], [6.04, 4.89, 0.07], [3.95, 2.37, 6.71], [0.01, 5.33, 0.78], [2.36, 2.51, 0.58], [9.01, 7.22, 8.4], [8.43, 5.76, 10.18], [3.96, 2.38, 2.57], [6.42, 0.88, 9.18], [1.76, 2.63, 3.88], [6.58, 7.02, 9.09], [1.55, 3.81, 8.7], [4.8, 6.92, 3.84], [5.48, 0.37, 5.59], [8.02, 9.36, 9.06], [5.34, 3.36, 8.42], [9.86, 3.22, 5.1], [9.88, 10.26, 7.42], [5.72, 9.13, 10.24], [3.34, 10.36, 6.95], [8.21, 4.18, 1.41], [5.79, 0.51, 3.13], [5.99, 4.44, 3.13], [4.78, 2.48, 0.05], [1.14, 4.91, 4.47], [0.22, 7.13, 4.54], [0.09, 3.47, 2.46], [10.28, 7.36, 1.97], [1.27, 6.36, 9.02], [8.43, 7.75, 6.13], [6.15, 8.64, 2.32], [6.71, 8.93, 4.64], [5.3, 6.84, 6.96], [2.32, 7.05, 3.13], [9.01, 5.22, 3.49], [4.0, 8.2, 1.27], [9.24, 0.94, 9.8], [8.25, 2.47, 3.11], [9.86, 2.3, 7.64], [8.49, 7.76, 3.47], [10.2, 1.14, 4.05], [2.89, 6.59, 5.42], [2.96, 9.18, 9.5], [5.38, 4.54, 6.13], [10.21, 1.16, 1.73], [7.49, 3.81, 5.07], [0.42, 9.33, 3.24], [1.88, 8.98, 5.25], [7.27, 10.07, 6.9], [2.8, 7.85, 7.52], [10.28, 3.05, 10.31], [9.43, 9.55, 5.17], [7.1, 6.26, 2.11]]}}, "density": {"method": "The volume that VASP's r²SCAN gave after the learned potential's quench.", "known_error": "Against 31 measured amorphous metals it was 3% high on average, and its root-mean-square error in a change was 9%.", "g_per_cm3": 6.74}}